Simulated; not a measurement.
{"formula": "Ta2C", "space_group": "Pnnm", "property": "phonon-limited electrical resistivity", "method": {"name": "Harmonic phonons and their coupling to the electrons by linear response in PBEsol, with spin–orbit coupling, and then the Boltzmann equation, whose result our own script scales to the converged plasma energy", "program": "dft", "known_error": "In our tests on 16 heavy metals it gave 0.6 to 1.3 times the measured resistivities, and typically 0.85 times."}, "notes": ["The mesh of phonons stands for a supercell 12 Å wide. The electrons' smearing of 0.4 eV, with which the phonons were calculated, can hide a weak charge-density wave. For the sums over the Fermi surface, the phonons and their coupling were interpolated onto a much denser mesh.", "The resistivity that is given without an axis is the inverse of the conductivity's mean over directions, the mean free path is a mean too, and the plasma energy a root mean square.", "In our tests on 19 superconductors, which were without spin–orbit coupling, λ in PBEsol missed the value inferred from experiment by a factor of 1.4 on average.", "It's in PBEsol since we don't run r²SCAN's linear response with spin–orbit coupling."], "caution": "Some of these results are doubtful; see the notes after them.", "structure": {"cell": {"a": 4.902, "b": 5.511, "c": 3.06}, "sites": [["Ta", "4g", 0.2419, 0.3449, 0], ["C", "2a", 0, 0, 0]], "relaxed_in": "r²SCAN", "starting_structure": "a calculated one from the Alexandria database"}, "values": {"resistivity_300K_microohm_cm": 34, "resistivity_by_axis_300K_microohm_cm": {"a": 31, "b": 33, "c": 38}, "resistivity_rise_300K_percent_per_K": 0.4, "resistivity_77K_microohm_cm": 4.7, "resistivity_of_8nm_wire_along_best_of_three_axes_300K_microohm_cm": 62, "current_weighted_mean_free_path_300K_nm": 9.6, "drude_lifetime_300K_fs": 23, "electronic_thermal_conductivity_by_wiedemann_franz_300K_W_per_m_K": 22, "plasma_energy_eV": 2.5, "plasma_energy_by_axis_eV": {"a": 2.7, "b": 2.6, "c": 2.3}, "root_mean_square_fermi_speed_1e6_m_per_s": 0.37, "states_of_both_spins_at_fermi_level_per_eV_per_atom": 0.24, "electron_phonon_coupling_lambda": 0.21, "transport_electron_phonon_coupling": 0.22, "phonon_energy_below_which_half_of_the_transport_coupling_lies_meV": 19, "phonon_energy_below_which_half_of_the_resistivity_at_77K_lies_meV": 18}, "measured": ["Measured on Ta2C (hexagonal): resistivity 80 μΩ cm.", "Measured on Ta2C (hexagonal L'3 type, P63/mmc): resistivity 80 μΩ cm.", "Measured on TaC0.50 (alloy, β (hexagonal Ta2C)): resistivity 80.25 μΩ cm."], "ground_state": {"method": "r²SCAN", "program": "dft", "energy_above_hull_meV_per_atom": 44, "magnetic_order": "none"}, "notes_on_the_results": {"notes": ["A separate calculation in r²SCAN, without spin–orbit coupling, gave 21 μΩ cm at 300 K, so either value may be well off.", "The values aren't for the structure given, but for the one to which it relaxes again in PBEsol without spin–orbit coupling, where its volume is 1.5% smaller.", "In μΩ cm, the resistivity is 1207 times the transport coupling, λ_tr, over the square of the plasma energy in eV, times 0.88 for how fully 300 K excites the phonons, and times 0.93 for the rest: the current favours the states that scatter least, and the bands change within kT of the Fermi level. The rise with temperature and the value at 77 K are by Ziman's formula, which at 77 K lay 10 to 80% above the full Boltzmann equation in our tests.", "The wire is a square one along a, the best of three directions at right angles, whose walls scatter every electron diffusely. Wires in other directions may differ: in our two tests on cubic metals, they gave up to 7% more in NiAl, and about twice as much in ReO₃.", "The mean free path isn't scaled to the converged plasma energy, and its convergence with the mesh for the Fermi surface wasn't checked. With an eighth of the points on the mesh for the Fermi surface, the resistivity comes out 2% higher, and changes by up to 2% along single directions, and the wire's differs by 1%. The full mesh's density of states is within 3% of the converged one. The phonons' own mesh wasn't refined.", "The remaining notes are on the crystal's structure and ground state.", "The crystal lies 44 meV per atom above another structure of this formula, a measured one (COD 8101059) in space group P-3m1."]}, "run_times": {"this_property": ["PBEsol single point, 2 runs (6 atoms): 3 s (108 k-points) and 5 s (1,092 k-points) on 4 vCPUs (AMD EPYC).", "PBEsol relaxation (6 atoms, 450 k-points, 9 steps): 13 s on 4 vCPUs (AMD EPYC).", "PBEsol+SOC DFPT electron–phonon coupling with its ground state, Boltzmann resistivity and Eliashberg equations (6 atoms, 432 k-points, 16-point q-mesh, 5,488-point fine k- and q-mesh): 28 min on 60 vCPUs (AMD EPYC).", "Together these used 29 vCPU-hours."]}}